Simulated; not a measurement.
{"formula": "Cu2GaAlSe2S2", "space_group": "C2", "property": "surface energy and band edges", "of": {"face": "(1 1 0)", "terminations": ["Cu, with S at 0.68 Å, Cu at 1.36 Å, Se at 1.86 Å and Al at 2.47 Å beneath it as cut", "Se, with Ga at 0.62 Å beneath it as cut"]}, "method": {"name": "r²SCAN on a slab, with HSE06 for the band edges that are marked so", "program": "dft", "known_error": "In our tests on ten faces, ionisation energies were on average 0.4 eV off in HSE06 and 0.8 in r²SCAN, and up to 1.1 and 1.7 too low (MgO), and seven faces' affinities 0.3 and 0.4 eV off on average, and up to 0.9 and 1.2; the surface energy is untested."}, "notes": ["The cut breaks 6.1 Cu–Se (2.43 Å), 3.0 Cu–S (2.29 Å) and 3.0 Ga–S (2.32 Å) bonds per nm², for the two new faces together.", "The slab's two sides differ, so its energy and stress are their means, and any pair of numbers is in the order of the terminations.", "The slab is bare and stoichiometric. A learned potential (PET-OMat) chose its cut and starting positions, from which r²SCAN relaxed it, with its middle held. A reconstruction may have been missed.", "The remaining notes are on the crystal's structure and ground state.", "r²SCAN puts Cu's and Ag's filled d levels too high, so such a compound's gap is typically 0.6 to 1.1 eV too narrow, and can close."], "caution": "Some of these results are doubtful; see the notes after them.", "structure": {"cell": {"a": 7.705, "b": 10.788, "c": 5.462, "beta": 135.1}, "sites": [["Cu", "2a", 0, 0, 0], ["Cu", "2b", 0, 0.2795, 0.5], ["Ga", "2a", 0, 0.5131, 0], ["Al", "2b", 0, 0.7711, 0.5], ["Se", "4c", 0.2442, 0.1417, 0.9971], ["S", "4c", 0.249, 0.8897, 0.5072]], "relaxed_in": "r²SCAN", "starting_structure": "a calculated one from the Materials Project", "slab": {"atoms": 40, "thickness_A": 24.3, "surface_cell": {"a": 5.46, "b": 6.63, "gamma": 65.7}}}, "values": {"mean_surface_energy_J_per_m2": 0.49, "ionisation_energy_eV": [5.21, 5.37], "electron_affinity_eV": [3.87, 4.03], "ionisation_energy_hse06_eV": [5.83, 5.97], "electron_affinity_hse06_eV": [3.66, 3.8], "mean_tensile_surface_stress_averaged_over_directions_N_per_m": -0.1, "outer_atoms_move_out_from_slab_middle_A": [{"Cu": -0.94}, {"Se": 0.05}]}, "ground_state": {"method": "r²SCAN", "program": "dft", "energy_above_hull_meV_per_atom": 30, "magnetic_order": "none"}, "notes_on_the_results": {"notes": ["Relaxing moves Cu atoms by up to 1.1 Å, so the values are of a face that has rearranged, and may no longer end as it was cut.", "Another cut of this face gives 0.57 J/m², as the mean of its two sides."]}, "run_times": {"this_property": ["The learned potential PET-OMat, first guess at the structure, which DFT may not use (8 atoms): 7 s on 4 vCPUs (AMD EPYC).", "The learned potential PET-OMat, screening and relaxations of candidate slabs, 3 runs (at most 128 atoms): from 21 s (1 face) to 3.7 min (14 faces) on 16 vCPUs (AMD EPYC), summing to 4.8 min.", "r²SCAN single point, 11 runs (16 k-points, cell with vacuum): from 16 s (24 atoms) to 39 s (40 atoms) on 16 vCPUs (AMD EPYC), summing to 5.2 min.", "r²SCAN single point, 5 runs (24 atoms, cell with vacuum): from 21 s to 28 s (both of those: 6 k-points) on 4 vCPUs (AMD EPYC), summing to 1.9 min.", "r²SCAN single point, 7 runs: from 9 s (8 atoms, 112 k-points) to 56 s (24 atoms, 16 k-points, cell with vacuum) on 4 vCPUs, summing to 3.9 min.", "r²SCAN relaxation in a fixed cell, 4 runs (24 atoms, 9 k-points, cell with vacuum): from 49 s (5 steps) to 80 s (7 steps) on 4 vCPUs, summing to 4.3 min.", "r²SCAN relaxation in a fixed cell, 6 runs (9 k-points, cell with vacuum): from 21 s (24 atoms, 5 steps) to 43 s (40 atoms, 5 steps) on 16 vCPUs (AMD EPYC), summing to 3.4 min.", "r²SCAN single point with band energies, 5 runs (40 atoms, 16 k-points, cell with vacuum): from 53 s to 68 s (both of those: bands at 29 k-points) on 16 vCPUs (AMD EPYC), summing to 5.2 min.", "r²SCAN single point with band energies, 2 runs (8 atoms, bands at 1 k-point): 11 s (48 k-points) and 18 s (112 k-points) on 4 vCPUs (AMD EPYC).", "HSE06 single point with band energies (8 atoms, 112 k-points, bands at 3 k-points): 43 s on 16 vCPUs (Intel Xeon).", "HSE06 single point, 5 runs (24 atoms, cell with vacuum): from 35 s (4 k-points) to 52 s (6 k-points) on 16 vCPUs (AMD EPYC), summing to 3.5 min.", "Together these used 6.8 vCPU-hours.", "These runs were for 5 cuts of its faces together."]}}